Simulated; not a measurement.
{"formula": "CaCuZn2", "space_group": "Cmcm", "property": "electric field gradients and quadrupole couplings", "method": {"name": "r²SCAN", "program": "dft", "known_error": "In our tests on 74 crystals, 83 quadrupole couplings of various elements lay typically 10% from the measured ones, and within 25% four times in five, though small ones can be far off."}, "notes": ["The gradients are for atoms at rest. Vzz is the tensor's principal value of largest size. A coupling is the size of eQVzz/h, for the isotope's tabulated quadrupole moment Q (Stone, IAEA, INDC(NDS)-0833, 2021)."], "caution": "Some of these results are doubtful; see the notes after them.", "values": {"sites": {"Ca": {"Vzz_1e21_V_per_m2": 1.88, "asymmetry": 0.56, "isotope": "43Ca", "quadrupole_coupling_size_MHz": 1.85, "highest_NQR_line_MHz": 0.384}, "Cu": {"Vzz_1e21_V_per_m2": 4.26, "asymmetry": 0.35, "Vzz_axis": "along b", "isotope": "63Cu", "quadrupole_coupling_size_MHz": 22.7, "highest_NQR_line_MHz": 11.6}, "Zn": {"Vzz_1e21_V_per_m2": 3.97, "asymmetry": 0.73, "isotope": "67Zn", "quadrupole_coupling_size_MHz": 11.7, "highest_NQR_line_MHz": 3.24}}}, "structure": {"cell": {"a": 4, "b": 10.201, "c": 7.222}, "sites": [["Ca", "4c", 0, 0.0515, 0.25], ["Cu", "4c", 0, 0.7723, 0.25], ["Zn", "8f", 0, 0.3337, 0.061]], "relaxed_in": "r²SCAN", "starting_structure": "a calculated one from the Alexandria database"}, "ground_state": {"method": "r²SCAN", "program": "dft", "energy_above_hull_meV_per_atom": 22, "magnetic_order": "none"}, "notes_on_the_results": {"notes": ["By Löwdin's projections, Cu's d orbitals hold 9.80 electrons, and dxy + dx²−y² − (dxz + dyz)/2 − dz² is 0.00, with z along the axis of Vzz. These counts move charge from anions to cations, so they compare only between sites with like neighbours, and to about 0.03 electron. A positive imbalance makes Vzz more positive, but uneven p orbitals, which aren't counted, often outweigh it.", "At Ca and Zn, a coarser mesh of k-points may change the gradient by up to a quarter, or by 0.04 × 10²¹ V/m² where it is small."]}, "run_times": {"this_property": ["r²SCAN single point with electric field gradients, 2 runs (8 atoms): 15 s (1,344 k-points) and 25 s (2,560 k-points) on 16 vCPUs (AMD EPYC).", "r²SCAN single point (8 atoms, 600 k-points): 30 s on 4 vCPUs (AMD EPYC).", "Together these used 13 vCPU-minutes."]}}